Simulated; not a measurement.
{"formula": "YZnInSe3", "space_group": "Pnma", "property": "relaxed structure and formation energy", "method": {"name": "r²SCAN+rVV10", "program": "dft"}, "notes": ["A learned potential took the relaxation's first steps, and DFT finished it. No distortion of lower symmetry was looked for, except any that an order of spins or orbitals brings, so the crystal may be unstable against one.", "The hull is built from a list of measured and predicted phases of these elements, in the same method. Most of those were relaxed by a learned potential and then loosely by DFT, which in a few left the potential's cell as it was.", "In our tests the cohesive energies of 22 transition metals missed by 0.4 eV per atom on average, and a compound carries its elements' errors in proportion.", "A label such as Se1 counts that element's sites, in the structure's order.", "Our list of phases has no other structure of this formula, so none was compared.", "The gap in r²SCAN+rVV10 is typically 20 to 30% too narrow, by our tests."], "values": {"formation_energy_eV_per_atom": -1.239, "energy_above_hull_meV_per_atom": 59, "cohesive_energy_eV_per_atom": 4.04, "band_gap_eV": 1.81, "gap_is_direct": true, "least_direct_gap_eV": 1.81, "density_g_per_cm3": 5.35, "volume_Å3_per_atom": 26.17, "magnetic_order": "none", "dimensions_of_bonding": 3, "is_polar": false, "nearest_neighbours_Å": {"Zn–Se": 2.43, "Y–Se": 2.85, "In–Se": 3.3}, "neighbours": {"Y": "6 Se (2 at 2.85, 3 at 2.87 and 1 at 2.88 Å) [YSe₆ octahedron]", "Zn": "4 Se (1 at 2.43, 1 at 2.44 and 2 at 2.53 Å) [ZnSe₄ tetrahedron]", "In": "7 Se at 3.30 to 3.45 Å [1 more Se at 4.13 Å]", "Se1": "1 Zn at 2.44 Å, 2 Y at 2.87 Å and 3 In (2 at 3.30 and 1 at 3.45 Å)", "Se2": "2 Zn at 2.53 Å (107° apart), 2 Y at 2.87 and 2.88 Å and 2 In at 3.32 Å", "Se3": "1 Zn at 2.43 Å, 2 Y at 2.85 Å and 2 In at 3.35 Å"}, "shortest_distances_of_other_pairs_Å": {"Y–Zn": 3.41, "Zn–In": 3.65}, "lowest_mixture_of_other_formulas": [{"formula": "Y2Se3", "space_group": "Fddd", "share_of_atoms": 0.417, "formation_energy_eV_per_atom": -2.192, "structure_is_from": "the Materials Project"}, {"formula": "ZnSe", "space_group": "F-43m", "share_of_atoms": 0.333, "formation_energy_eV_per_atom": -0.828, "structure_is_from": "the Materials Project"}, {"formula": "InSe", "space_group": "R3m", "share_of_atoms": 0.167, "formation_energy_eV_per_atom": -0.654, "structure_is_from": "the Materials Project"}, {"formula": "In", "share_of_atoms": 0.083}], "energy_above_that_mixture_meV_per_atom": 59}, "structure": {"cell": {"a": 10.839, "b": 4.065, "c": 14.256}, "sites": [["Y", "4c", 0.013, 0.25, 0.2454], ["Zn", "4c", 0.2384, 0.25, 0.7121], ["In", "4c", 0.2719, 0.25, -0.0002], ["Se", "4c", 0.0485, 0.25, 0.6206], ["Se", "4c", 0.2612, 0.25, 0.3178], ["Se", "4c", 0.422, 0.25, 0.6145]], "relaxed_in": "r²SCAN+rVV10", "before_relaxation": {"source": "a calculated one from the Open Quantum Materials Database", "space_group": "Pnma", "cell": {"a": 10.95, "b": 4.1, "c": 14.612}, "sites": [["Y", "4c", 0.016, 0.25, 0.2447], ["Zn", "4c", 0.2356, 0.25, 0.7153], ["In", "4c", 0.2785, 0.25, 0.0025], ["Se", "4c", 0.0456, 0.25, 0.6237], ["Se", "4c", 0.2639, 0.25, 0.3197], ["Se", "4c", 0.4179, 0.25, 0.6171]]}}, "notes_on_the_results": {"notes": ["Through its 6 Se, Y shares edges with 2 Y, 4 Zn and 4 In, and corners with 2 Y (Y–Se–Y 141°) and 6 In. Through its 4 Se, Zn shares edges with 4 Y and 3 In, and corners with 2 Zn (Zn–Se–Zn 107°) and 3 In. Through its 7 Se, In shares faces with 2 In, edges with 4 Y, 3 Zn and 2 In, and corners with 6 Y and 3 Zn.", "The formation energy is relative to hcp Y (ferromagnetic in r²SCAN+rVV10, unlike the real metal; the moments lower that metal by about 40 meV per Y atom), hcp Zn, fcc In and trigonal Se.", "No moments survive from a start with parallel spins.", "The band gap is direct, at Γ."], "on_the_method": {"known_error": "On compounds with a large volume per atom in our tests, it missed measured formation enthalpies by 0.06 eV per atom and volumes by 1.7% on average. Its competing phases and elements may have used any of our builds. Put on one zero, their energies agreed within 0.13 meV per atom in nine of ten, but about one magnetic run in fifty ended in another state."}}, "run_times": {"relaxation_and_ground_state": ["The learned potential PET-MAD, first guess at the structure, which DFT may not use (24 atoms): 15 s on 4 vCPUs (AMD EPYC).", "r²SCAN+rVV10 single point (24 atoms, 20 k-points, spin-polarised): 18 s on 16 vCPUs (Intel Xeon).", "r²SCAN+rVV10 relaxation, 2 runs (24 atoms): 23 s (72 k-points, 2 steps) and 24 s (20 k-points, 7 steps) on 16 vCPUs (Intel Xeon).", "r²SCAN+rVV10 single point with band energies, 2 runs (24 atoms, 20 k-points): 19 s (bands at 8 k-points) and 24 s (bands at 45 k-points) on 16 vCPUs (Intel Xeon).", "Together these used 30 vCPU-minutes."]}}